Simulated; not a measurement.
{"formula": "Y3PdPt2Sn3", "space_group": "P-62m", "property": "orbital make-up of the electronic states", "method": {"name": "r²SCAN, with Löwdin's projections of the states", "program": "our DFT code", "known_error": "In our tests on 61 crystals, our DFT code and VASP agreed within 0.05 eV on a centre and 1 point on a share nine times in ten, but another choice of orbitals often changes a share by 10 to 60% of itself, and typically moves a centre by 0.1 eV, or by 0.3 for an early metal's d and 0.7 for a metal's p."}, "notes": ["Our DFT code projects the states on free atoms' orbitals, made orthogonal by Löwdin's method, and our own script averages over energy, so counts and shares are approximate.", "A shell's centre is the mean energy of the middle 80% of its filled states, over all its element's atoms, and its marks are the means around their 10% and 90% points. Its count includes its share of the bonds, so a formally empty shell has one too.", "Energies are from the Fermi level, and states are counted down to −12 eV, or −17 for Y 4d, Sn 5s and Sn 5p. A shell may have gaps between its marks, so its centre is a mean and needn't be a level. Weight in a distant band can pull a mark far out, and the centre too.", "Densities of states are of both spins, and are converged to about 5%, except beside narrow peaks and in dips. Those at the Fermi level are averaged over about 0.1 eV, so beside a steep edge they take in its tail.", "The rest of the states lies in shells that aren't named, such as most elements' outer s, or in no orbital, as between the atoms. Most metals' empty p shells aren't projected on, so their neighbours' counts and shares take in part of that weight.", "The d shell of Y is wide enough to take in part of the neighbours' states, so its weight in the filled states and at the Fermi level can be too high.", "These states are calculated without spin–orbit coupling, which would split Pt 5d and Sn 5p."], "values": {"filled_shells": {"Y 4d": {"electrons_per_atom": 2.1, "centre_eV": -2.73, "lower_mark_eV": -6.5, "upper_mark_eV": -0.4}, "Pd 4d": {"electrons_per_atom": 9.2, "centre_eV": -3.89, "lower_mark_eV": -5.1, "upper_mark_eV": -2.6}, "Pt 5d": {"electrons_per_atom": 9.0, "centre_eV": -3.56, "lower_mark_eV": -4.5, "upper_mark_eV": -2.3}, "Sn 5s": {"electrons_per_atom": 1.3, "centre_eV": -7.95, "lower_mark_eV": -9.7, "upper_mark_eV": -2.9}, "Sn 5p": {"electrons_per_atom": 2.9, "centre_eV": -3.09, "lower_mark_eV": -5.8, "upper_mark_eV": -0.7}}, "states_at_the_fermi_level_per_eV_per_atom": 0.31, "mean_states_per_eV_per_atom_in_ranges_from_the_fermi_level": {"−1.5 to 0 eV": 0.49, "−0.3 to 0 eV": 0.35, "0 to 0.3 eV": 0.3, "0 to 1.5 eV": 0.43}, "shares_at_the_fermi_level_percent": {"Y 4d": 39, "Sn 5p": 22, "Pt 5d": 11, "Pd 4d": 5, "Sn 5s": 4, "the rest": 20}, "states_at_the_fermi_level_per_eV_per_atom_of_its_element": {"Y 4d": 0.36, "Pd 4d": 0.14, "Pt 5d": 0.15, "Sn 5s": 0.036, "Sn 5p": 0.2}}, "structure": {"cell": {"a": 7.478, "c": 4.023}, "sites": [["Y", "3f", 0.4088, 0, 0], ["Pd", "1a", 0, 0, 0], ["Pt", "2d", "1/3", "2/3", 0.5], ["Sn", "3g", 0.743, 0, 0.5]], "relaxed_in": "r²SCAN", "starting_structure": "a calculated one from the Open Quantum Materials Database"}, "ground_state": {"method": "r²SCAN", "program": "our DFT code", "energy_above_hull_meV_per_atom": 0, "magnetic_order": "none"}, "notes_on_the_results": {"notes": ["Within 1.5 eV of the Fermi level the density of states, per eV and atom and averaged over about 0.1 eV, is highest (0.62) at −0.70 eV. It stays above half of that from −2.18 to −0.03 eV, which reaches beyond those 1.5 eV. Within 1.5 eV of the Fermi level it is lowest (0.29) at +0.25 eV."]}, "run_times": {"this_property": ["Our DFT code, r²SCAN single point with density of states (9 atoms, 324 k-points, 1,600-point k-mesh for the density of states): 31 s on 16 vCPUs (AMD EPYC)."]}}